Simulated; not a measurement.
{"formula": "Ca3GaGe3", "space_group": "Imm2", "property": "optical response and colour of a metal", "method": {"name": "r²SCAN", "program": "dft", "known_error": "In our tests on 21 metals, its reflectance near 633 nm missed the measured one by 4 percentage points in the median, but by 19 to 28 in copper, TiN and AuAl₂, and in an earlier test by 38 in VN."}, "notes": ["The spectrum is that of independent particles, without local fields or spin–orbit coupling. The free electrons' damping isn't calculated, but taken as 0.1 eV. The transitions between bands are smeared by 0.1 eV, and their lifetimes, which would smooth peaks and dips, are left out.", "A reflectance is a flat surface's at normal incidence, and the colour is that of its mirror reflection in daylight. They and ε are means over polarisations. The film is free-standing and has that mean ε, and the sunlight is AM1.5G. The sphere is far smaller than the wavelength, and a value for a range is a mean over photon energy. The dip is the lowest clear local minimum from 390 to 750 nm, and its place is only rough.", "The lowest plasmon is taken as the first energy at which ε₁ rises through zero with an ε₂ under 2, or under 5 if that zero is sharp. The strongest peak of energy loss can lie far higher. Over 8 eV ε₁ often grazes zero, so the plasmon can be many eV wide, and another zero could have counted. Its energy hasn't been tested against measurement."], "values": {"unscreened_plasma_energy_of_free_electrons_eV": 3.12, "least_unscreened_plasma_energy_over_polarisations_eV": 1.79, "polarisation_of_plasmon_and_onset": "along a", "lowest_plasmon_eV": 13.32, "interband_onset_eV": null, "reflectance_percent": {"450 nm": 46, "550 nm": 38, "633 nm": 32, "650 nm": 32}, "permittivity_at_633_nm": {"ε1": 8.1, "ε2": 7.9}, "dip_in_reflectance": {"wavelength_nm": 660, "reflectance_percent": 32}, "interband_ε2": {"0.5 eV": 17, "0.75 eV": 19, "1 eV": 16, "1.25 eV": 12, "1.5 eV": 11, "2 eV": 7.9, "3 eV": 17, "5 eV": 7.0}, "colour_CIELAB": {"L*": 67, "a*": -2, "b*": -10, "C*": 10}, "sunlight_absorbed_by_an_opaque_piece_percent": 57, "daylight_through_a_10_nm_film_percent": 36, "width_of_hyperbolic_range_eV": 0.4, "absorption_of_a_small_sphere_in_water_um2_per_um3": {"400 to 700 nm": 9.9, "700 to 1350 nm": 9.1}, "mean_interband_ε2_from_800_to_2500_nm": 15}, "structure": {"cell": {"a": 4.045, "b": 4.518, "c": 18.257}, "sites": [["Ca", "2a", 0, 0, 0], ["Ca", "2a", 0, 0, 0.3664], ["Ca", "2b", 0, 0.5, 0.6803], ["Ga", "2b", 0, 0.5, 0.2513], ["Ge", "2a", 0, 0, 0.5329], ["Ge", "2a", 0, 0, 0.8289], ["Ge", "2b", 0, 0.5, 0.1165]], "relaxed_in": "r²SCAN", "starting_structure": "a calculated one from the Alexandria database"}, "ground_state": {"method": "r²SCAN", "program": "dft", "energy_above_hull_meV_per_atom": 33, "magnetic_order": "none"}, "notes_on_the_results": {"notes": ["The free electrons' plasma energy is 3.12 eV (4.2 along a, 2.9 along b and 1.8 along c). The plasmon is given for light polarised along a, where the crystal conducts best. That polarisation's ε₁ first rises through zero at 1.14 eV, but with an ε₂ of 6.6 that is too damped to count as a plasmon. The lowest zero that is sharp, or has little loss, is the plasmon at 13.32 eV.", "Up to 8 eV, the mean ε₂ of the transitions between bands has local peaks of 19 at 0.8 eV and 18 at 2.8 eV. For light polarised along a, the ε₂ of the transitions between bands is already over 1 at 0.3 eV, the lowest energy that is looked at, so no onset is given. A clear window, in which it stays under 1 just above the plasmon, is looked for only where the plasmon lies under 5 eV.", "At 633 nm, by axis, ε is 11 + 9.9i along a, 6.5 + 4.2i along b and 6.6 + 9.7i along c. Depending on the polarisation, it reflects 38% along a, 24% along b and 36% along c, a contrast of 13 points by the unrounded values.", "Between 0.5 and 5 eV, a small sphere of it in water absorbs with its most prominent peak at 1.24 eV, where its cross-section for each volume is 12 μm² per μm³ and ε is −2.0 + 5.4i for the polarisation that absorbs most. By 5 eV that cross-section has risen further, to 72. The sphere's plasmon needs ε₁ near −3.5 and a small ε₂.", "From 0.33 eV to 0.73 eV the crystal is hyperbolic: ε₁ is negative for one polarisation and positive for another, and in both larger in size than ε₂. The loss matters least at 0.40 eV, where ε is −72 + 36i along a, −24 + 25i along b and 23 + 11i along c. Its lower end is set by the positive ε₁, and just beyond it ε is 11 + 12i along c. Its upper end is set by the positive ε₁, and just beyond it ε is 30 + 31i along c."]}, "run_times": {"this_property": ["r²SCAN single point with independent-particle optics (7 atoms, 392 k-points, 196-point k-mesh for the optics, 106 bands, k·p interpolation between the k-points): 1.7 min on 4 vCPUs (AMD EPYC)."]}}